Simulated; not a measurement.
{"formula": "K4Nb6O17", "space_group": "Pnma", "property": "the electronic and static permittivities, Born charges and optical vibrations at Γ", "method": {"name": "the dielectric response, starting from the crystal as relaxed in r²SCANh", "program": "our DFT code", "in_general": "Perturbation theory gives the electronic permittivity and, except in most magnets, the Born charges. Where it can't take the ground state's functional, another stands in. Harmonic vibrations give the ions' part. Against measurements, r²SCAN's electronic permittivity was typically 5% off (HSE06's 2%), at worst 31% high or 66% low, and the top frequency 3%. Across 120 crystals, r²SCAN's static permittivity was typically 4% off below 20, and 21% above. Our DFT code gives the electrons' response and force constants. A repeat uses VASP. Our own scripts take slopes where runs give only forces or Berry phases, impose symmetry and sum rules, find the modes, and apply Gonze and Lee's formulas."}, "structure": {"cell": {"a": 33.049, "b": 7.806, "c": 6.48}, "sites": [["K", "4c", 0.0193, 0.25, 0.2211], ["K", "4c", 0.0837, 0.25, 0.6634], ["K", "4c", 0.2175, 0.25, 0.347], ["K", "4c", 0.2809, 0.25, 0.8457], ["Nb", "4c", 0.4052, 0.25, 0.3573], ["Nb", "4c", 0.4513, 0.25, 0.8142], ["Nb", "8d", 0.1258, 0.0071, 0.234], ["Nb", "8d", 0.1746, 0.0025, 0.7903], ["O", "4c", 0.0034, 0.25, 0.6289], ["O", "4c", 0.1197, 0.25, 0.2104], ["O", "4c", 0.1692, 0.25, 0.7725], ["O", "4c", 0.3425, 0.25, 0.2809], ["O", "4c", 0.3808, 0.25, 0.6942], ["O", "4c", 0.4296, 0.25, 0.1058], ["O", "4c", 0.4545, 0.25, 0.5104], ["O", "8d", 0.0681, 0.512, 0.3056], ["O", "8d", 0.1087, 0.5127, 0.9088], ["O", "8d", 0.1487, 0.0034, 0.4933], ["O", "8d", 0.1791, 0.5019, 0.0887], ["O", "8d", 0.2252, 0.5237, 0.7072]], "relaxed_in": "r²SCANh", "starting_structure": "a measured one from the Crystallography Open Database"}, "values": {"electronic_permittivity": null, "static_permittivity": null, "refractive_index": null, "birefringence": null, "lowest_optical_vibration_at_Γ_in_cm⁻¹": null, "highest_vibration_at_Γ_without_the_longitudinal_shift_in_cm⁻¹": null, "highest_vibration_at_Γ_with_the_longitudinal_shift_in_cm⁻¹": null}, "notes_on_the_results": {"notes": ["Permittivity: no result. This cell's response would need more memory than we allow."]}, "run_times": {"this_calculation": ["Our DFT code, r²SCANh DFPT Γ-point phonons with their ground state, out of memory (108 atoms, 9 k-points): 28 min on 32 vCPUs (AMD EPYC)."]}}